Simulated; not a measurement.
{"formula": "Na4Fe2(PO4)3", "space_group": "R-3c", "property": "Bader charges", "method": {"name": "r²SCAN+U (U = 2.5 eV on Fe), with Bader's analysis of the density", "program": "our DFT code", "known_error": "In our tests on over 100 crystals, our DFT code's and VASP's mean charges of an element differed by 0.01 e in the median, and by about 0.3 e at most, in perchlorates, where our DFT code's match a calculation with all the electrons."}, "notes": ["A Bader charge is not an oxidation state: in a salt it's usually smaller, and in an alloy it also counts how the atoms share the space.", "Our own script averages the atoms' charges, and gives any maximum of the density on a bond between two like atoms of a non-metal or metalloid to those atoms.", "The remaining notes are on the crystal's structure and ground state.", "In our tests on oxides, the gap in r²SCAN with a U missed measured ones by 0.5 eV on average, and was about as often too wide as too narrow.", "r²SCAN+U can choose the wrong magnetic order, or give one to a crystal that really has none."], "structure": {"cell": {"a": 8.972, "c": 21.062}, "sites": [["Na", "6b", 0, 0, 0], ["Na", "18e", 0.3647, 0, 0.25], ["Fe", "12c", 0, 0, 0.1489], ["P", "18e", 0.7011, 0, 0.25], ["O", "36f", 0.0101, 0.2061, 0.6903], ["O", "36f", 0.016, 0.1873, 0.4172]], "relaxed_in": "r²SCAN+U (U = 2.5 eV on Fe)", "starting_structure": "a measured one from the Crystallography Open Database"}, "values": {"mean_charges_e": {"Na": 0.9, "Fe": 1.84, "P": 3.87, "O": -1.57}, "mean_basin_volumes_Å3": {"Na": 8.6, "Fe": 8.5, "P": 2.8, "O": 15.4}}, "ground_state": {"method": "r²SCAN+U", "program": "our DFT code", "energy_above_hull_meV_per_atom": 14, "magnetic_order": "antiferromagnetic"}, "run_times": {"this_property": ["Our DFT code, r²SCAN+U single point with Bader charges (42 atoms, 108 k-points, spin-polarised): 1.7 min on 16 vCPUs (AMD EPYC)."]}}